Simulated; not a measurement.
{"formula": "LaGe3", "space_group": "R-3m", "property": "relaxed structure and formation energy", "method": {"name": "r²SCAN", "program": "dft", "known_error": "On alloys and other crystals with few anions or none in our tests, it missed measured formation enthalpies by 0.05 eV per atom and volumes by 1.5% on average. Its competing phases and elements may have used one too. Put on one zero, their energies agreed within 0.13 meV per atom in nine of ten, but about one magnetic run in fifty ended in another state."}, "notes": ["A learned potential took the relaxation's first steps, and DFT finished it. No distortion of lower symmetry was looked for, except any that an order of spins or orbitals brings, so the crystal may be unstable against one.", "The hull is built from a list of measured and predicted phases of these elements, in the same method. Most of those were relaxed by a learned potential and then loosely by DFT, which in a few left the potential's cell as it was.", "The states at the Fermi level are averaged over about 0.1 eV.", "A label such as La1 counts that element's sites, in the structure's order.", "The formation energy is relative to double hcp La and diamond Ge."], "structure": {"cell": {"a": 6.425, "c": 22.12}, "sites": [["La", "3a", 0, 0, 0], ["La", "6c", 0, 0, 0.2167], ["Ge", "9e", 0.5, 0, 0], ["Ge", "18h", 0.1361, 0.8639, 0.5575]], "relaxed_in": "r²SCAN", "before_relaxation": {"source": "a calculated one from the Open Quantum Materials Database", "space_group": "R-3m", "cell": {"a": 6.405, "c": 22.269}, "sites": [["La", "3a", 0, 0, 0], ["La", "6c", 0, 0, 0.2168], ["Ge", "9e", 0.5, 0, 0], ["Ge", "18h", 0.1387, 0.8613, 0.5581]]}}, "values": {"formation_energy_eV_per_atom": -0.472, "energy_above_hull_meV_per_atom": 101, "cohesive_energy_eV_per_atom": 4.36, "band_gap_eV": 0.0, "states_at_fermi_level_per_eV_per_atom": 0.43, "unenhanced_sommerfeld_coefficient_mJ_per_K2_per_mol_of_atoms": 1.01, "density_g_per_cm3": 6.74, "volume_Å3_per_atom": 21.96, "magnetic_order": "none", "dimensions_of_bonding": 3, "is_polar": false, "nearest_neighbours_Å": {"Ge–Ge": 2.62, "La–Ge": 3.18}, "neighbours": {"La1": "12 Ge (6 at 3.21 and 6 at 3.26 Å) [cuboctahedron]", "La2": "12 Ge (3 at 3.18, 6 at 3.23 and 3 at 3.24 Å) [anticuboctahedron]", "Ge1": "8 Ge (4 at 2.96 and 4 at 3.21 Å) and 4 La (2 at 3.18 and 2 at 3.21 Å)", "Ge2": "6 Ge (2 at 2.62 and 4 at 2.96 Å, the nearest two 60° apart) and 4 La (2 at 3.23, 1 at 3.24 and 1 at 3.26 Å)"}, "lowest_mixture_of_other_formulas": [{"formula": "La6Ge11", "space_group": "P2_1/c", "share_of_atoms": 0.708, "formation_energy_eV_per_atom": -0.808, "structure_is_from": "the Materials Project"}, {"formula": "Ge", "share_of_atoms": 0.292}], "energy_above_that_mixture_meV_per_atom": 101}, "notes_on_the_results": {"notes": ["Another structure of this formula, one built by analogy in space group Cmcm, lies 22 meV per atom below the crystal. That structure has a formation energy of −0.493 eV per atom and 23.2 Å³ per atom, and is listed with 8 atoms in its primitive cell. On its own mesh of k-points, that structure's gap is zero in r²SCAN.", "No lower state came from starting with parallel or opposed spins."]}, "run_times": {"relaxation_and_ground_state": ["r²SCAN single point, 6 runs (12 atoms): from 8 s (196 k-points, light settings) to 18 s (196 k-points, spin-polarised, light settings) on 4 vCPUs (AMD EPYC), summing to 82 s.", "r²SCAN single point, 4 runs (spin-polarised, light settings): from 12 s (24 atoms, 98 k-points) to 35 s (24 atoms, 100 k-points) on 16 vCPUs (AMD EPYC), summing to 89 s.", "r²SCAN relaxation (12 atoms, 196 k-points, 5 steps): 9 s on 16 vCPUs (AMD EPYC).", "r²SCAN single point with band energies (12 atoms, 196 k-points, bands at 94 k-points): 9 s on 16 vCPUs (AMD EPYC).", "Together these used 34 vCPU-minutes."]}}